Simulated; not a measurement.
{"formula": "La2MgNiO6", "space_group": "R-3", "property": "relaxed structure and formation energy", "method": {"name": "r²SCAN", "program": "dft", "known_error": "On oxides and halides in our tests, it missed measured formation enthalpies by 0.07 eV per atom and volumes by 1% on average. Its competing phases and elements may have used any of our builds. Put on one zero, their energies agreed within 0.13 meV per atom in nine of ten, but about one magnetic run in fifty ended in another state."}, "notes": ["A learned potential took the relaxation's first steps, and DFT finished it. No distortion of lower symmetry was looked for, except any that an order of spins or orbitals brings, so the crystal may be unstable against one.", "The hull is built from a list of measured and predicted phases of these elements, in the same method. Most of those were relaxed by a learned potential and then loosely by DFT, which in a few left the potential's cell as it was.", "In our tests the cohesive energies of 22 transition metals missed by 0.4 eV per atom on average, and a compound carries its elements' errors in proportion.", "Our list of phases has no other structure of this formula, so none was compared.", "The relaxed crystal is itself among the listed phases, one from the Materials Project.", "The gap in r²SCAN is typically 20 to 30% too narrow, by our tests."], "structure": {"cell": {"a": 5.474, "c": 13.174}, "sites": [["La", "6c", 0, 0, 0.2508], ["Mg", "3a", 0, 0, 0], ["Ni", "3b", 0, 0, 0.5], ["O", "18f", 0.0152, 0.4572, 0.2475]], "relaxed_in": "r²SCAN", "before_relaxation": {"source": "a calculated one from the Materials Project", "space_group": "R-3", "cell": {"a": 5.526, "c": 13.17}, "sites": [["La", "6c", 0, 0, 0.2515], ["Mg", "3a", 0, 0, 0], ["Ni", "3b", 0, 0, 0.5], ["O", "18f", 0.0163, 0.447, 0.2481]]}}, "values": {"formation_energy_eV_per_atom": -2.826, "energy_above_hull_meV_per_atom": 0, "cohesive_energy_eV_per_atom": 5.95, "band_gap_eV": 1.66, "gap_is_direct": false, "least_direct_gap_eV": 1.75, "density_g_per_cm3": 6.66, "volume_Å3_per_atom": 11.4, "magnetic_order": "none", "dimensions_of_bonding": 3, "is_polar": false, "nearest_neighbours_Å": {"Ni–O": 1.87, "Mg–O": 2.02, "La–O": 2.46}, "neighbours": {"La": "12 O at 2.46 to 3.01 Å [distorted LaO₁₂ cuboctahedron]", "Mg": "6 O at 2.02 Å [MgO₆ octahedron]", "Ni": "6 O at 1.87 Å [NiO₆ octahedron]", "O": "1 Ni at 1.87 Å, 1 Mg at 2.02 Å and 4 La at 2.46 to 3.01 Å"}, "shortest_distances_of_other_pairs_Å": {"La–Ni": 3.28, "La–Mg": 3.3, "La–La": 3.84, "Mg–Ni": 3.85}, "lowest_mixture_of_other_formulas": [{"formula": "LaNiO3", "space_group": "R-3c", "share_of_atoms": 0.5, "formation_energy_eV_per_atom": -2.488, "structure_is_from": "the Materials Project"}, {"formula": "La2O2(O2)", "space_group": "C2/m", "share_of_atoms": 0.3, "formation_energy_eV_per_atom": -3.141, "structure_is_by_analogy": true}, {"formula": "MgO", "space_group": "Fm-3m", "share_of_atoms": 0.2, "formation_energy_eV_per_atom": -2.973, "structure_is_from": "the Materials Project"}], "energy_above_that_mixture_meV_per_atom": -45}, "notes_on_the_results": {"notes": ["Through its 12 O, La shares faces with 6 La, 4 Mg and 4 Ni, and corners with 12 La. Through its 6 O, Mg shares faces with 8 La, and corners with 6 Ni. Through its 6 O, Ni shares faces with 8 La, and corners with 6 Mg.", "The formation energy is relative to double hcp La, hcp Mg, ferromagnetic fcc Ni and O₂ molecules.", "No moments survive from a start with parallel spins.", "The band gap is indirect, from Γ to the zone-boundary point k = (0, 0.5, 1). The least direct gap lies at the zone-boundary point k = (0, 0.5, 1). Here k is in the reciprocal axes of the conventional cell."]}, "run_times": {"relaxation_and_ground_state": ["The learned potential PET-OMat, first guess at the structure, which DFT may not use (10 atoms): 7 s on 4 vCPUs (Intel Xeon).", "r²SCAN single point (10 atoms, 98 k-points, spin-polarised): 7 s on 4 vCPUs (AMD EPYC).", "r²SCAN single point (10 atoms, 7×7×7 k-mesh): 6 s on 16 vCPUs (AMD EPYC).", "r²SCAN relaxation (10 atoms, 98 k-points, 6 steps): 4 s on 16 vCPUs (AMD EPYC).", "r²SCAN single point with band energies, 2 runs (10 atoms, 98 k-points): 5 s (bands at 10 k-points) and 7 s (bands at 91 k-points) on 4 vCPUs (AMD EPYC).", "Together these used 4.4 vCPU-minutes."]}}